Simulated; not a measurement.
{"formula": "Cs2NaErCl6", "space_group": "Fm-3m", "property": "point defect", "of": {"defect": "Er vacancy"}, "method": {"name": "r²SCAN+rVV10 supercell at one k-point, searched from several starting structures in PBEsol, corrected for its size, and set against HSE06's band edges", "program": "VASP 6.6.1, with our DFT code for the band edges and the permittivity, and pydefect 0.10.1 for the correction", "known_error": "This sort of defect wasn't checked systematically, but donors' levels deeper than 0.1 eV were 0.4 eV from measured ones on average, and anion vacancies' 0.6 eV, and localised holes were up to 0.8 eV too deep; formation energies were 0.5 eV off for Schottky and Frenkel pairs, nearly all in halides, and a like calculation of neutral oxygen vacancies was 0.8 eV off."}, "notes": ["Charges from +3 to −3 were calculated, in a supercell of 50 atoms whose images lie 10.6 Å apart. There, at one mean-value k-point, away from Γ, VASP relaxed 38 defect structures with PBEsol, and then, with r²SCAN+rVV10, the best at each charge that the defect held. A relaxation stops, often at its first step in the second functional, once it is predicted to gain under 4 meV more in the first or 8 meV in the second, and that gain is counted. One that runs out of steps may have up to 50 meV left. The size correction (after Kumagai and Oba) uses a static permittivity of 7.1.", "The remaining notes are on the crystal's structure and ground state.", "Er is calculated as trivalent, with its 4f electrons held in the core, so their moment and levels are left out. Its PAW file is pslibrary's, regenerated with an added f projector that was set by agreement with VASP.", "The gap in r²SCAN+rVV10 is usually too narrow, but the 4f levels that are left out, above all Pr's and Tb's, can really lie inside a wide gap, and make the real one narrower still."], "caution": "Some of these results are doubtful; see the notes after them.", "values": {"host_band_gap_eV": 6.71, "stable_charges": [3, 1, -2, -3], "further_charges_may_be_stable": true, "transition_levels": [{"charges": "+3/+1", "above_valence_band_eV": 0.37, "below_conduction_band_eV": 6.34}, {"charges": "+1/-2", "above_valence_band_eV": null, "below_conduction_band_eV": null}, {"charges": "-2/-3", "above_valence_band_eV": 3.53, "below_conduction_band_eV": 3.19, "kind": "hole localised at the defect"}], "formation_energy_with_fermi_level_at_valence_band_top_eV": {"+3": 1.67, "+2": 2.11, "+1": 2.42, "0": 4.41, "-1": 6.3, "-2": 8.24, "-3": 11.77}, "formation_energy_with_fermi_level_in_mid_gap_eV": 1.52, "growth_for_these_energies": {"favours_the_defect": "most", "chemical_potentials_from_elements_at_0_K_eV": {"Er": -8.23}, "in_equilibrium_with": ["Cl₂ gas at 1000 K and 1 bar", "solid NaCl from the Materials Project", "solid CsCl from the Materials Project"]}, "opposite_growth": {"chemical_potentials_from_elements_at_0_K_eV": {"Er": 0.0}, "in_equilibrium_with": ["elemental Er"], "adds_to_formation_energy_eV": 8.23}, "unpaired_electrons_outside_4f_shells": {"+3": 0, "+1": 0, "-2": 1, "-3": 0}, "capture_of_a_carrier": {"charge_before": -2, "captures": "electron", "zero_phonon_line_eV": 3.19, "relaxation_energy_eV": 1.73, "mean_phonon_energy_meV": 26, "huang_rhys_factor": 66.2, "classical_barrier_to_nonradiative_capture_eV": 0.31, "emission_peak_if_radiative_eV": 1.45, "emission_width_at_300_K_eV": 0.73}}, "structure": {"cell": {"a": 10.59}, "sites": [["Cs", "8c", 0.25, 0.25, 0.25], ["Na", "4a", 0, 0, 0], ["Er", "4b", 0.5, 0.5, 0.5], ["Cl", "24e", 0.2555, 0, 0]], "relaxed_in": "r²SCAN+rVV10", "starting_structure": "a calculated one from the Materials Project"}, "ground_state": {"method": "r²SCAN+rVV10", "program": "our DFT code", "energy_above_hull_meV_per_atom": 0, "magnetic_order_without_4f_moments": "none"}, "notes_on_the_results": {"notes": ["Aligned by the mean electrostatic potential, HSE06's valence-band top lies 0.56 eV below r²SCAN+rVV10's, and its conduction-band bottom 0.31 eV above r²SCAN+rVV10's, whose gap is 5.85 eV with the supercell's settings. The 4f electrons of Er are held in the core, so any band edge, level or trapping that they would bring is left out. Unless it is said below, a deep level stays put while those edges move, so its depth changes by that edge's shift.", "The level (+3/+1) takes more than one electron at once, but there the charge +2 lies 0.07 eV higher, so near that a negative U isn't shown. The level (+1/−2) isn't settled, since if the localised hole comes out too deep, it comes out too near the valence band. The crossing (+1/−3) doesn't depend on that, and lies 2.34 eV above the valence-band top. At the level (−2/−3) the hole is localised on a pair of Cl that were 3.87 Å apart. Its energy is taken from the orbital that it empties, in the distorted cell with that orbital filled, since r²SCAN would spread it out, and moves with the valence-band top from r²SCAN to HSE06.", "At a charge of −3, its 6 nearest Cl (at first 2.59 Å away) move about 0.15 Å outwards. At a charge of +1, one Cl atom nearby moves 3.6 Å, into the empty site, and then has 1 Cl at 2.27 Å and 1 Na at 2.73 Å, while one other Cl atom moves 1.9 Å, and 6 atoms have between them formed 4 Cl–Cl bonds of 2.22 to 2.37 Å. At a charge of +3, one Cl atom nearby moves 3.0 Å, into the empty site, and then has 1 Cl at 2.03 Å, while 2 other Cl atoms move 2.4 to 2.5 Å, and 6 atoms have between them formed 3 Cl–Cl bonds of 2.04 Å. At a charge of −2 the defect has the localised hole. It is shared by two Cl, which close from 3.87 to 2.71 Å and hold 52% and 44% of its orbital.", "At a charge of −1 it or the atoms near it can rearrange, but the best such structure that was found misses being stable by 0.01 eV where it comes nearest: one Cl atom nearby moves 3.4 Å, into the empty site, and then has 1 Cl at 2.22 Å, and 3 atoms have between them formed 2 Cl–Cl bonds of 2.22 to 2.31 Å.", "At a charge of −2 the defect can capture an electron from the conduction-band bottom, which frees 3.19 eV. The atoms then move, by 11.0 amu^½ Å in mass-weighted distance, and give 1.73 eV to phonons, so the emission peaks at 1.45 eV. Of that relaxation, 0.33 eV is the correction for the cell's size, mostly for the ions' polarisation beyond it. The motion and its forces are only those within the cell. By the forces that set off that motion, the phonons' mean energy is 26 meV, and so the Huang–Rhys factor is 66. That makes the band 0.50 eV wide at half its height in the cold, and 0.73 eV at 300 K. The two states' parabolas cross 0.31 eV up, which is the classical barrier to capture without light. Any error in HSE06's gap passes into these energies. Stiff modes rule the phonons' mean energy, so the Huang–Rhys factor is a lower bound. The electron is taken from its band's edge, though by this method it first traps itself in this crystal, by 0.45 eV, which would lower the zero-phonon line by as much. In our tests in GaN, this method's emission peaks were 0.15 to 0.9 eV too low.", "At a charge of +3, −1, −2 and −3 at least one starting structure didn't settle, or rearranged the whole cell, and is left out. At a charge of −1 or above, the vacancy's holes can bond the anions around it in many ways. So further starting structures brought those anions together, or moved one towards the empty site. The most promising new structures, if any, were also relaxed in r²SCAN+rVV10, and count where it finds them clearly lower. A still lower one isn't ruled out.", "By this method a hole also traps itself in the perfect crystal, by 0.93 eV, so no more than the rest of its depth binds it to the defect.", "These numbers aren't settled, and are only for information. Counted from the valence-band top, the runs put the level (+1/−2) at 1.94 eV.", "Cl₂ is taken as no richer than at 1000 K and 1 bar, and all else is at 0 K. With the Fermi level less than 2.79 eV below the conduction-band bottom its energy is below zero, so it would form until it had pushed the Fermi level back.", "The size correction reaches 2.7 eV, so the energy at a charge of +3 and −3 is less sure. The level (+3/+1) lies inside r²SCAN's own valence band, and would leave the gap if it moved with that edge to HSE06's. By this method, the last hole at a charge of +3 is bound hardly more deeply, if at all, than one that traps itself in the perfect crystal, which gains 0.93 eV with its self-interaction avoided. So it may belong or pass to the host, and that charge may not be stable. Only the nearest neighbours are listed, so longer bonds may be left out. HSE06 often makes so wide a gap too narrow, by a few tenths of an eV or, in the widest, by over 2 eV, so levels may lie further from one edge or both than is given, and one just inside the true gap may be missed. The edges' error also passes into the formation energies of charged states, and of those with a shallow or localised carrier."]}, "run_times": {"this_property": ["Our DFT code, r²SCAN single point, 2 runs (10 atoms): 7 s (3×3×3 k-mesh) and 7 s (5×5×5 k-mesh) on 4 vCPUs (AMD EPYC).", "Our DFT code, r²SCAN single point with band energies, 3 runs (10 atoms): from 7 s (3×3×3 k-mesh, bands at 2 k-points) to 10 s (3×3×3 k-mesh, bands at 20 k-points) on 4 vCPUs (AMD EPYC), summing to 26 s.", "Our DFT code, HSE06 single point (10 atoms, 16 k-points): 16 s on 16 vCPUs (AMD EPYC).", "Our DFT code, r²SCAN DFPT Γ-point phonons, permittivity and Born charges with their ground state (10 atoms, 3×3×3 k-mesh, 4×4×4 k-mesh for the field's response in a reduced basis, 10×10×10 k-mesh for the sum of the electric susceptibility): 4.0 min on 4 vCPUs (AMD EPYC).", "pydefect, finite-size charge corrections, 52 runs: 2 to 5 s each on 4 vCPUs, summing to 2.3 min.", "Its runs, timed or not, include those on the perfect crystal, and any on an element, but not those behind its hull of competing phases."]}}